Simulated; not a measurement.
{"formula": "Ba2BiFeS5", "space_group": "Pnma", "property": "a calculation that gave no result", "of": "relaxed structure and ground state", "method": {"name": "vdW-DF2", "program": "VASP 6.6.1", "in_general": "The crystal is relaxed with density functional theory in VASP, a plane-wave PAW code, using vdW-DF2, a nonlocal van der Waals functional, with spin. DFT starts from a learned potential's guess (PET-MAD or PET-OMat) where that lies near the starting structure, and from the starting structure too where the guess goes far. A few collinear magnetic orders are tried wherever a moment survives, and the relaxation keeps the starting symmetry unless such an order lowers it. All this is at 0 K, for perfectly ordered crystals, without zero-point energy, spin–orbit coupling or a Hubbard U. VASP gives the energies, forces and stresses, and our own optimiser moves the atoms and the cell, with the stress corrected for the finite cutoff."}, "notes": ["Its times may leave out other runs that it had begun."], "structure": {"relaxed_in": null, "starting_structure": "a measured one from the Crystallography Open Database", "before_relaxation": {"space_group": "Pnma", "cell": {"a": 12.121, "b": 8.913, "c": 8.837}, "sites": [["Ba", "8d", 0.1774, 0.0089, 0.1166], ["Bi", "4c", 0.4827, 0.25, 0.9673], ["Fe", "4c", 0.4052, 0.25, 0.3279], ["S", "4c", 0.0054, 0.25, 0.963], ["S", "4c", 0.2249, 0.25, 0.3835], ["S", "4c", 0.2854, 0.25, 0.8737], ["S", "8d", 0.0552, 0.5457, 0.6815]]}}, "notes_on_the_results": {"notes": ["It was stopped before it finished."]}, "run_times": {"this_calculation": ["The learned potential PET-OMat, first guess at the structure, which DFT may not use (36 atoms): 11 s on 4 vCPUs (AMD EPYC).", "VASP, vdW-DF2 single point, 17 runs: from 3.1 min (36 atoms, 8 k-points, light settings) to 1.8 h (72 atoms, 12 k-points, spin-polarised) on 32 vCPUs, summing to 6.8 h.", "The learned potential PET-OMat, finite-difference Hessian to precondition DFT's relaxation (36 atoms): 13 s on 4 vCPUs (AMD EPYC).", "VASP, vdW-DF2 relaxation (36 atoms, 18 k-points, spin-polarised, 5 steps): 50 min on 32 vCPUs (AMD EPYC).", "VASP, vdW-DF2 single point with band energies, unfinished (72 atoms, 12 k-points, spin-polarised): 10 h on 32 vCPUs (AMD EPYC).", "Together these used 564 vCPU-hours."]}}